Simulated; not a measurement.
{"material": "amorphous Hf₀.₆Ga₀.₄O₁.₁N₀.₄₇ on InAs", "family": "amorphous insulators on silicon, germanium and other cubic channels", "design": {"channel": "InAs", "host": "Hf", "guest": "Ga", "share": 0.4, "nitrogen": 0.3}, "what": "one cell of amorphous Hf₀.₆Ga₀.₄O₁.₁N₀.₄₇", "formula": "Ga17Hf26N21O46", "method": "Quenched from the melt with the learned potential PET-MAD, which also gave the vibrations, and relaxed with its cell in r²SCAN (our DFT code). The gap with vibrations is from one snapshot, so its difference from the gap at rest is noisy. A gap is at Γ. It passes over one filled level for every 20 anions, and up to as many empty ones that are spread over fewer than ten atoms. The optical permittivity is from r²SCAN in VASP.", "check_against_measurements": {"summary": "This method failed its check, against internal photoemission from one group on 12 channels and photoemission from seven groups on silicon. Between channels, a change in the insulator's conduction edge over the channel's valence edge was 0.68 eV off (root mean square), where 0.5 was allowed and predicting no change gives 0.70. A change of insulator was 0.69 eV off for electrons, against 0.64, and 0.87 for holes, against 0.92. Without silica, both were about twice as far off as predicting no change. Against internal photoemission, the conduction edges of insulators other than silica lay 0.5 eV too low on silicon, on average, and 0.5 eV too high on germanium. Barriers for holes were 0.7 eV too high on average, and Al₂O₃'s and HfO₂'s on silicon 0.9 to 2.3 eV too high. Nine of the alloy channels weren't compared, SiGe among them. The channel's gap, which the barrier for electrons subtracts, is unchecked, as are the density, the permittivity and the bonds.", "properties": {}}, "caveats": ["By our own rule, a cell is partly crystallised if its cations' strongest Bragg peak is over half a perfect crystal's. Glassy ones have 0.15 to 0.4 of it, and some lie between.", "The hybrid's gaps of these glasses can miss those of real films by about 2 eV either way. Silica's is 9.9 eV against a measured 8.9 (Afanas'ev and Stesmans, 2000)."], "quench_ps": 13.8, "partly_crystallised": false, "density_g_cm3": 7.712, "optical_permittivity_zz": 4.529, "gap_ev": {"r2scan": 3.133, "hse06": 3.995, "dielectric_dependent_pbe0": 4.491, "dielectric_dependent_pbe0_with_vibrations": 4.234}, "cations": {"Ga": {"anions_around": 4.0, "median_bond_angstrom": 1.906}, "Hf": {"anions_around": 5.962, "median_bond_angstrom": 2.11}}, "largest_force_left_ev_angstrom": 0.041, "structure_from_learned_potential": {"lattice_angstrom": [[11.353, 0.0, 0.0], [0.0, 11.353, 0.0], [0.0, 0.0, 11.353]], "sites_fractional": [["O", 0.6912, 0.1363, 0.1708], ["O", 0.983, 0.6853, 0.9696], ["O", 0.7701, 0.7735, 0.0945], ["O", 0.0087, 0.5009, 0.6535], ["O", 0.5961, 0.0314, 0.3346], ["Ga", 0.4045, 0.3398, 0.503], ["O", 0.6879, 0.5582, 0.9748], ["N", 0.9359, 0.6083, 0.3632], ["O", 0.2462, 0.7616, 0.5751], ["Hf", 0.0496, 0.4868, 0.3198], ["N", 0.4136, 0.5232, 0.8614], ["Ga", 0.9227, 0.7617, 0.4105], ["N", 0.6671, 0.6055, 0.309], ["O", 0.3205, 0.8656, 0.024], ["Hf", 0.3342, 0.1835, 0.0697], ["O", 0.58, 0.8658, 0.544], ["Ga", 0.7982, 0.1478, 0.7161], ["Hf", 0.552, 0.1978, 0.2696], ["Ga", 0.4254, 0.8359, 0.3089], ["Hf", 0.8313, 0.4838, 0.6593], ["Hf", 0.4781, 0.4195, 0.0029], ["O", 0.3869, 0.9476, 0.421], ["O", 0.8657, 0.4237, 0.8336], ["Ga", 0.529, 0.8, 0.6898], ["O", 0.2513, 0.6048, 0.057], ["N", 0.1995, 0.7, 0.837], ["O", 0.7917, 0.1855, 0.4276], ["O", 0.1987, 0.026, 0.3231], ["O", 0.4222, 0.0808, 0.6446], ["O", 0.8803, 0.9746, 0.1545], ["O", 0.1399, 0.2843, 0.7177], ["Ga", 0.8011, 0.5161, 0.3456], ["O", 0.04, 0.3337, 0.4407], ["O", 0.7598, 0.4546, 0.4973], ["N", 0.3088, 0.3488, 0.0013], ["N", 0.2579, 0.2489, 0.5063], ["Hf", 0.5311, 0.2034, 0.7411], ["Hf", 0.5255, 0.0326, 0.5014], ["Hf", 0.671, 0.7605, 0.419], ["O", 0.647, 0.1305, 0.604], ["Hf", 0.0391, 0.9766, 0.2441], ["O", 0.7625, 0.2971, 0.0208], ["O", 0.5037, 0.2081, 0.4427], ["N", 0.3004, 0.4746, 0.6425], ["O", 0.8841, 0.9175, 0.8985], ["Hf", 0.2093, 0.8882, 0.4477], ["O", 0.0132, 0.319, 0.0333], ["Ga", 0.5431, 0.4915, 0.3093], ["Hf", 0.7051, 0.9523, 0.1964], ["O", 0.1698, 0.5305, 0.4471], ["N", 0.679, 0.8096, 0.7817], ["N", 0.5776, 0.3236, 0.8816], ["O", 0.1901, 0.0897, 0.0816], ["Hf", 0.1574, 0.4332, 0.0653], ["Ga", 0.9145, 0.8367, 0.042], ["N", 0.4049, 0.8409, 0.7934], ["Hf", 0.2525, 0.1438, 0.6599], ["Hf", 0.0398, 0.6225, 0.814], ["Ga", 0.9156, 0.2515, 0.3618], ["O", 0.7943, 0.3024, 0.6519], ["N", 0.6362, 0.9682, 0.0223], ["N", 0.0791, 0.8559, 0.0999], ["Hf", 0.632, 0.1615, 0.001], ["Hf", 0.2704, 0.397, 0.8134], ["O", 0.9377, 0.1797, 0.8208], ["Hf", 0.4725, 0.9104, 0.9522], ["O", 0.4443, 0.0928, 0.9632], ["N", 0.1122, 0.457, 0.881], ["N", 0.887, 0.3874, 0.2664], ["Hf", 0.6767, 0.2899, 0.5054], ["Ga", 0.7103, 0.6583, 0.847], ["O", 0.8583, 0.6475, 0.7682], ["O", 0.3065, 0.7401, 0.3571], ["Ga", 0.8796, 0.3283, 0.1195], ["O", 0.5163, 0.5203, 0.1444], ["O", 0.0224, 0.1535, 0.2908], ["O", 0.628, 0.3477, 0.3239], ["Hf", 0.6281, 0.676, 0.1303], ["Ga", 0.9915, 0.0237, 0.8144], ["Hf", 0.3477, 0.6819, 0.9284], ["Ga", 0.9984, 0.3264, 0.8632], ["Ga", 0.7197, 0.9482, 0.8779], ["Ga", 0.1778, 0.9496, 0.996], ["N", 0.5655, 0.8107, 0.2426], ["N", 0.4214, 0.4819, 0.4146], ["N", 0.0417, 0.867, 0.3828], ["Hf", 0.494, 0.505, 0.6971], ["Ga", 0.7208, 0.407, 0.9028], ["O", 0.0305, 0.7851, 0.7057], ["N", 0.8085, 0.7417, 0.536], ["Hf", 0.197, 0.2053, 0.3343], ["N", 0.151, 0.9905, 0.8343], ["N", 0.5291, 0.3446, 0.6241], ["O", 0.5116, 0.2634, 0.1025], ["O", 0.6678, 0.5341, 0.7384], ["Ga", 0.1115, 0.6949, 0.079], ["Hf", 0.2141, 0.8427, 0.7323], ["O", 0.353, 0.2388, 0.7813], ["O", 0.4827, 0.6574, 0.6058], ["O", 0.1698, 0.3513, 0.2287], ["Hf", 0.1406, 0.4008, 0.5748], ["O", 0.8806, 0.002, 0.6847], ["O", 0.0674, 0.5582, 0.1598], ["Hf", 0.3218, 0.6096, 0.4965], ["Hf", 0.8582, 0.8171, 0.6837], ["O", 0.7845, 0.8525, 0.3326], ["O", 0.5138, 0.7367, 0.0002], ["O", 0.1928, 0.9893, 0.595], ["O", 0.3615, 0.188, 0.2473], ["N", 0.6797, 0.106, 0.8291]]}, "structure_after_r2scan": {"lattice_angstrom": [[11.406, -0.043, -0.095], [-0.043, 11.18, -0.093], [-0.095, -0.093, 11.578]], "sites_fractional": [["O", 0.6895, 0.1383, 0.1694], ["O", 0.9842, 0.6809, 0.9685], ["O", 0.7696, 0.7728, 0.096], ["O", 0.0059, 0.4976, 0.6566], ["O", 0.5988, 0.0323, 0.3325], ["Ga", 0.4097, 0.3409, 0.4987], ["O", 0.6844, 0.5614, 0.9727], ["N", 0.9385, 0.6078, 0.3654], ["O", 0.2436, 0.7624, 0.5734], ["Hf", 0.0517, 0.4875, 0.3202], ["N", 0.4107, 0.521, 0.8619], ["Ga", 0.9244, 0.7642, 0.4117], ["N", 0.6701, 0.6078, 0.3099], ["O", 0.3179, 0.8636, 0.0187], ["Hf", 0.3346, 0.1849, 0.0742], ["O", 0.5793, 0.8634, 0.5421], ["Ga", 0.7957, 0.1469, 0.7198], ["Hf", 0.5529, 0.1995, 0.2687], ["Ga", 0.4261, 0.8365, 0.308], ["Hf", 0.8286, 0.4832, 0.6636], ["Hf", 0.4773, 0.4205, 0.0023], ["O", 0.3884, 0.9512, 0.4182], ["O", 0.8609, 0.4262, 0.8378], ["Ga", 0.5273, 0.8033, 0.6894], ["O", 0.2466, 0.6044, 0.0506], ["N", 0.2004, 0.6936, 0.828], ["O", 0.7953, 0.1861, 0.4303], ["O", 0.1997, 0.0254, 0.3233], ["O", 0.4273, 0.0817, 0.6354], ["O", 0.8809, 0.9749, 0.1564], ["O", 0.1478, 0.2816, 0.7061], ["Ga", 0.8019, 0.5149, 0.3489], ["O", 0.0467, 0.3302, 0.436], ["O", 0.7647, 0.4558, 0.5002], ["N", 0.3073, 0.3478, 0.9986], ["N", 0.2636, 0.2502, 0.4993], ["Hf", 0.5331, 0.2036, 0.7373], ["Hf", 0.53, 0.0331, 0.4974], ["Hf", 0.674, 0.7655, 0.4165], ["O", 0.6507, 0.1292, 0.6037], ["Hf", 0.0416, 0.9744, 0.2431], ["O", 0.76, 0.2991, 0.0229], ["O", 0.5096, 0.2089, 0.4398], ["N", 0.3011, 0.4749, 0.6426], ["O", 0.8822, 0.9185, 0.9028], ["Hf", 0.2126, 0.8882, 0.4479], ["O", 0.0072, 0.321, 0.0389], ["Ga", 0.5435, 0.4948, 0.3102], ["Hf", 0.7071, 0.9536, 0.1954], ["O", 0.1707, 0.5302, 0.4489], ["N", 0.6781, 0.8099, 0.7797], ["N", 0.5749, 0.3228, 0.8837], ["O", 0.1907, 0.0902, 0.0844], ["Hf", 0.157, 0.4309, 0.0658], ["Ga", 0.9126, 0.8372, 0.0425], ["N", 0.4041, 0.8441, 0.7922], ["Hf", 0.2595, 0.1474, 0.6473], ["Hf", 0.0385, 0.6193, 0.814], ["Ga", 0.918, 0.249, 0.3621], ["O", 0.7923, 0.3019, 0.6555], ["N", 0.6368, 0.9676, 0.0206], ["N", 0.0777, 0.8559, 0.0989], ["Hf", 0.628, 0.1622, 0.0017], ["Hf", 0.2676, 0.3927, 0.8132], ["O", 0.9363, 0.1809, 0.8241], ["Hf", 0.471, 0.9099, 0.9505], ["O", 0.4421, 0.0919, 0.9712], ["N", 0.1095, 0.4494, 0.8814], ["N", 0.8873, 0.3856, 0.2696], ["Hf", 0.6801, 0.2901, 0.5058], ["Ga", 0.7091, 0.6587, 0.8456], ["O", 0.8566, 0.6484, 0.7681], ["O", 0.3106, 0.7395, 0.3613], ["Ga", 0.8762, 0.3248, 0.1248], ["O", 0.518, 0.5202, 0.1453], ["O", 0.0227, 0.1531, 0.2863], ["O", 0.6306, 0.3503, 0.326], ["Hf", 0.626, 0.6761, 0.1287], ["Ga", 0.9901, 0.0236, 0.8191], ["Hf", 0.3428, 0.6807, 0.9272], ["Ga", 0.9888, 0.3287, 0.8741], ["Ga", 0.7188, 0.9481, 0.8793], ["Ga", 0.1758, 0.9486, 0.9965], ["N", 0.5642, 0.8119, 0.2408], ["N", 0.4233, 0.4841, 0.4134], ["N", 0.0457, 0.8664, 0.3804], ["Hf", 0.4885, 0.505, 0.7003], ["Ga", 0.7182, 0.4074, 0.9052], ["O", 0.0282, 0.7829, 0.7069], ["N", 0.8106, 0.7467, 0.5332], ["Hf", 0.199, 0.2065, 0.331], ["N", 0.1461, 0.9841, 0.8392], ["N", 0.5306, 0.3447, 0.6229], ["O", 0.5108, 0.2674, 0.1049], ["O", 0.665, 0.5329, 0.7392], ["Ga", 0.1083, 0.6932, 0.08], ["Hf", 0.2096, 0.8419, 0.7308], ["O", 0.3575, 0.237, 0.7771], ["O", 0.4787, 0.6574, 0.6108], ["O", 0.1738, 0.3503, 0.2243], ["Hf", 0.1398, 0.4023, 0.5742], ["O", 0.8799, 0.0016, 0.6896], ["O", 0.0714, 0.5583, 0.1637], ["Hf", 0.3227, 0.6096, 0.4995], ["Hf", 0.8569, 0.8161, 0.6839], ["O", 0.7866, 0.8571, 0.3326], ["O", 0.5105, 0.7359, 0.0013], ["O", 0.1921, 0.9896, 0.5952], ["O", 0.3636, 0.1893, 0.2483], ["N", 0.6782, 0.1061, 0.83]]}, "run_times": ["r²SCAN and HSE06 on the channel's crystal in our DFT code (8 atoms): 52 s on 16 vCPUs (AMD EPYC).", "melt, quench and vibrations of the glass with PET-MAD, 6 runs (110 atoms): 937 to 1,235 s each on 4 vCPUs (Intel Xeon).", "r²SCAN relaxation of the glass in our DFT code, 6 runs (110 atoms): 159 to 661 s each on 16 vCPUs (AMD EPYC, Intel Xeon).", "levels of the glass in our DFT code, once with HSE06 and twice with dielectric-dependent PBE0, 6 runs (110 atoms): 504 to 989 s each on 16 vCPUs (AMD EPYC, Intel Xeon).", "melt and quench of the insulator on the channel with PET-MAD, 10 runs (265 atoms): 1,214 to 2,891 s each on 16 vCPUs (AMD EPYC).", "r²SCAN relaxation of the stack in our DFT code, 10 runs (265 atoms): 368 to 1,745 s each on 16 vCPUs (AMD EPYC, Intel Xeon)."]}